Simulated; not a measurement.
{"formula": "Ca2Cu6Ge5", "space_group": "I4/mmm", "property": "Bader charges", "method": {"name": "r²SCAN, with Bader's analysis of the density", "program": "our DFT code", "known_error": "In our tests on over 100 crystals, our DFT code's and VASP's mean charges of an element differed by 0.01 e in the median, and by about 0.3 e at most, in perchlorates, where our DFT code's match a calculation with all the electrons."}, "notes": ["Sites are numbered by element in the order of the structure's list, and are given only where an element's atoms differ by 0.05 e or more.", "A Bader charge is not an oxidation state: in a salt it's usually smaller, and in an alloy it also counts how the atoms share the space.", "Our own script averages the atoms' charges, and gives any maximum of the density on a bond between two like atoms of a non-metal or metalloid to those atoms.", "Electrons between the atoms, as in an electride, count as an atom's unless the density has a maximum there."], "structure": {"cell": {"a": 4.116, "c": 25.559}, "sites": [["Ca", "4e", 0, 0, 0.1514], ["Cu", "4d", 0, 0.5, 0.25], ["Cu", "8g", 0, 0.5, 0.0523], ["Ge", "2a", 0, 0, 0], ["Ge", "4e", 0, 0, 0.3011], ["Ge", "4e", 0, 0, 0.3976]], "relaxed_in": "r²SCAN", "starting_structure": "a calculated one from the Open Quantum Materials Database"}, "values": {"mean_charges_e": {"Ca": 1.4, "Cu": -0.07, "Ge": -0.48}, "charges_of_unlike_sites_e": {"Cu1": -0.13, "Cu2": -0.04, "Ge1": -0.18, "Ge2": -0.58, "Ge3": -0.53}, "mean_basin_volumes_Å3": {"Ca": 13.5, "Cu": 14.7, "Ge": 20.2}}, "ground_state": {"method": "r²SCAN", "program": "our DFT code", "energy_above_hull_meV_per_atom": 32, "magnetic_order": "none"}, "run_times": {"this_property": ["Our DFT code, r²SCAN single point with Bader charges (13 atoms, 400 k-points): 75 s on 4 vCPUs (Intel Xeon)."]}}